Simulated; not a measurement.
{"formula": "AgAuIn2Se4", "space_group": "I-42m", "property": "Mössbauer parameters", "of": {"nucleus": "197Au"}, "method": {"name": "r²SCAN+rVV10", "program": "dft", "known_error": "Those of linear gold(I) were 11 to 38% too small, and those of square-planar gold(III) up to 1.9 mm/s off, most of all where the measured one is near zero."}, "notes": ["Spin–orbit coupling is left out, which can move the gradients at and beside Au and In. In our tests it moved some heavy elements' by next to nothing, and Bi's in Bi₂Se₃ by over half.", "The line was fitted to shifts from −1.47 to +2.45 mm/s, so one outside that range may be further off.", "The remaining notes are on the crystal's structure and ground state.", "r²SCAN+rVV10 puts Cu's and Ag's filled d levels too high, so such a compound's gap is typically 0.6 to 1.1 eV too narrow, and can close."], "structure": {"cell": {"a": 5.95, "c": 12.369}, "sites": [["Ag", "2a", 0, 0, 0], ["Au", "2b", 0, 0, 0.5], ["In", "4d", 0, 0.5, 0.25], ["Se", "8i", 0.2481, 0.2481, 0.3755]], "relaxed_in": "r²SCAN+rVV10", "starting_structure": "a calculated one from the Alexandria database"}, "values": {"sites": {"Au": {"isomer_shift_mm_per_s": null, "quadrupole_splitting_mm_per_s": -0.65, "Vzz_1e21_V_per_m2": -6.14, "asymmetry": 0, "Vzz_axis": "along c"}}}, "ground_state": {"method": "r²SCAN+rVV10", "program": "dft", "energy_above_hull_meV_per_atom": 68, "magnetic_order": "none"}, "notes_on_the_results": {"notes": ["The parameters are for atoms at rest. Velocities are for the γ ray of 77.3 keV. The splitting has the sign of eQVzz, for the ground level's tabulated quadrupole moment Q of +547 mb (Stone, IAEA, INDC(NDS)-0833, 2021).", "At Au the isomer shift comes out as −2.25 mm/s.", "By Löwdin's projections in the DFT code, Au's d orbitals hold 9.81 electrons, and dxy + dx²−y² − (dxz + dyz)/2 − dz² is −0.01, with z along the axis of Vzz. These counts move charge from anions to cations, so they compare only between sites with like neighbours, and to about 0.03 electron. A positive imbalance makes Vzz more positive, but uneven p orbitals, which aren't counted, often outweigh it.", "The isomer shift is against a source in Pt, from the density at the nucleus by a straight line that is fitted to the measured shifts of 12 sites. It misses those by nearly a fifth of their range, so the shift isn't given as a value."]}, "run_times": {"this_property": ["r²SCAN+rVV10 single point with electric field gradients (8 atoms, 2,025 k-points): 46 s on 4 vCPUs (AMD EPYC).", "r²SCAN+rVV10 single point with electric field gradients on a coarser k-mesh as a check (8 atoms, 864 k-points): 81 s on 4 vCPUs (Intel Xeon).", "r²SCAN+rVV10 single point (8 atoms, 392 k-points): 36 s on 4 vCPUs (AMD EPYC).", "Together these used 11 vCPU-minutes."]}}